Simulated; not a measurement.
{"formula": "PtAs2", "space_group": "Pa-3", "property": "relaxed structure and ground state", "method": {"name": "PBEsol", "program": "VASP 6.6.1", "in_general": "The crystal is relaxed with density functional theory in VASP, a plane-wave PAW code, using PBEsol, a GGA functional, with spin. DFT starts from a learned potential's guess (PET-MAD or PET-OMat) where that lies near the starting structure, and from the starting structure too where the guess goes far. A few collinear magnetic orders are tried wherever a moment survives, and the relaxation keeps the starting symmetry unless such an order lowers it. All this is at 0 K, for perfectly ordered crystals, without zero-point energy, spin–orbit coupling, a Hubbard U or long-range dispersion forces. VASP gives the energies, forces and stresses, and our own optimiser moves the atoms and the cell, with the stress corrected for the finite cutoff."}, "values": {"volume_Å3_per_atom": 17.82, "density_g_per_cm3": 10.72, "formation_energy_eV_per_atom": -0.549, "band_gap_eV": 0.21, "least_direct_gap_eV": 0.97, "magnetic_order": "none"}, "structure": {"cell": {"a": 5.98}, "sites": [["Pt", "4a", 0, 0, 0], ["As", "8c", 0.3831, 0.3831, 0.3831]], "relaxed_in": "PBEsol", "starting_structure": "a measured one from the Crystallography Open Database", "before_relaxation": {"space_group": "Pa-3", "cell": {"a": 5.967}, "sites": [["Pt", "4a", 0, 0, 0], ["As", "8c", 0.383, 0.383, 0.383]]}}, "measured": ["Measured at an unlisted temperature: a = 5.967 Å (Stassen and Heyding, Canadian Journal of Chemistry, 1968; COD 9012408). The relaxed volume is 0.7% larger. In the measured cell, the relaxed fractional coordinates put every atom within 0.01 Å of its measured place."], "notes_on_the_results": {"notes": ["Relaxed PtAs₂: space group Pa-3, 12 atoms in the primitive cell, 17.82 Å³ per atom, 10.72 g/cm³", "Neighbours: Pt has 6 As at 2.50 Å [PtAs₆ octahedron, angles 86 to 94°]. As has 1 As at 2.42 Å and 3 Pt at 2.50 Å.", "Formation energy: −0.549 eV per atom, from fcc Pt (space group Fm-3m) and grey As (space group R-3m).", "Magnetism: no moments survive from a start with parallel spins.", "Band gap (PBEsol): 0.21 eV, indirect, from a point near k = (0.39, 0, 0.35) to R. The least direct gap is 0.97 eV, at a point near k = (0.24, 0.06, 0). Here k is in the reciprocal axes of the conventional cell."]}, "run_times": {"this_calculation": ["VASP, PBEsol single point, 3 runs (12 atoms): from 26 s (3×3×3 k-mesh, spin-polarised, light settings) to 73 s (128 k-points) on 16 vCPUs, summing to 2.1 min.", "The learned potential PET-OMat, finite-difference Hessian to precondition DFT's relaxation (12 atoms): 8 s on 4 vCPUs (AMD EPYC).", "VASP, PBEsol relaxation (12 atoms, 54 k-points, 4 steps): 71 s on 16 vCPUs (AMD EPYC).", "VASP, PBEsol single point with band energies (12 atoms, 108 k-points, bands at 219 k-points): 3.6 min on 16 vCPUs (AMD EPYC).", "Together these used 1.9 vCPU-hours."]}}